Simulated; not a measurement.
{"molecule": "Ga(NH2)", "what": "How amidogallium ionises, takes up an electron and breaks into ions, in the gas", "formula": "H2GaN", "ligands": {"NH2": "amido"}, "about": "Each species is calculated as one molecule in vacuum, in its lowest form found. Molecules are chosen to fill series, and some have never been made.", "series": ["The ions of M(NH2), in the gas", "The ions of GaX, in the gas", "The ions of GaHₙ(NH2), in the gas", "The ions of GaMeₙ(NH2), in the gas", "The ions of GaFₙ(NH2), in the gas", "The ions of GaClₙ(NH2), in the gas", "The ions of Ga(NH2)ₙ, in the gas", "Ions by the loss of NH2 from M(NH2), in the gas", "Ions by the loss of X from GaX, in the gas", "Ions by the loss of NH2 from GaHₙ(NH2), in the gas", "Ions by the loss of NH2 from GaMeₙ(NH2), in the gas", "Ions by the loss of NH2 from GaFₙ(NH2), in the gas", "Ions by the loss of NH2 from GaClₙ(NH2), in the gas", "Ions by the loss of NH2 from Ga(NH2)ₙ, in the gas"], "method": {"program": "PySCF 2.15.1, with density fitting. Our own code converges most of its orbitals, by direct minimisation, moves the atoms, and does some of its sums in a faster order.", "structures": "Relaxed in ωB97X-D3(BJ) and def2-TZVP (def2-SVP on C and H past 12 atoms), with core potentials beyond Kr, and with diffuse s and p functions for an anion. Differences of its forces gave the harmonic vibrations. Hirshfeld's charges and spins rest on spherical, spin-restricted Hartree–Fock atoms in their ground configurations, with fractional fillings.", "search": "A neutral's shapes, conformers and spins were searched with the learned potential OrbMol-v2, and then with DFT. Each ion was relaxed in its likely spins, first in def2-SVP, from the neutral's structure, from forms that the potential proposed and, with up to 8 atoms, from stretched and bent ones. It's the lowest form that any start reached, even if its bonds changed. Other isomers weren't searched for, and may lie lower.", "energies": "Differences of single points on those structures, with all electrons and scalar relativity (X2C), in x2c-TZVPPall with diffuse s, p and d functions (on H, x2c-TZVPall with a diffuse s). Each electronic state is the lowest found in ωB97X-D3(BJ), and the other methods start from it. Open shells are unrestricted, and so is a singlet where that was found to lower it. The main method is ωB97M-V, whose VV10 term is added after convergence, and B2GP-PLYP is a double hybrid. Each species has the spin that is lowest in ωB97M-V, unless all three other functionals put another lower. PBE0, and r²SCAN more so, tend to spread a hole or an extra electron too widely, which makes such ions too stable. An anion counts only if it holds its electron, in ωB97M-V and at its own structure, since the energy of one that doesn't depends on the basis.", "CCSD(T)": "On BHandHLYP's determinant of the same state, in x2c-QZVPPall with diffuse s to f functions (on H, x2c-TZVPPall with diffuse s and p). The empty orbitals are cut to the natural ones with fillings over about 10⁻⁴, and MP2 adds the rest. The valence is correlated, with the outer core of groups 1 to 12 and the filled d shell of groups 13 and 14. It isn't extrapolated to a complete basis.", "shared_terms": "Every method's value includes the same spin–orbit shift, from two-component X2C with Boettger's screening, in a split-valence basis, with 30% exact and 70% non-collinear Slater exchange, whose spin part is scaled where a transition metal's spin would otherwise change. In tests that scaling itself lowered a state by up to 0.14 eV (2% of an ionisation energy), and which states had it isn't recorded. The shift can also miss much of a degenerate level's lowering, which matters most in small radicals of heavy metals. Adiabatic values and thresholds are for 0 K, with the same unscaled zero-point energies. Vertical ones have none. An affinity is positive where the anion lies below the neutral.", "neutrals_whose_search_was_refined_in_PBE0-D3(BJ)_in_dft": ["Ga(NH2)", "NH2"]}, "checks_against_measurements": ["On 58 measured vertical ionisation energies of main-group molecules (all closed-shell, and mostly halides, hydrides and organics), ωB97M-V is off by a mean of 0.14 eV (1.3%), which passes the limit of 3% that was set beforehand, as do its trends. Its mean signed error is -0.7%, and its largest is 0.64 eV. Its differences between related molecules are 8% off, and 123 of the 123 that are clearly not zero have the right sign. The other methods' mean errors are PBE0-D3(BJ) 2.6% on 58, r²SCAN-D4 3.9% on 58, B2GP-PLYP-D3(BJ) 1.5% on 58, CCSD(T) 0.8% on 57.", "On 34 measured adiabatic ionisation energies of main-group molecules (mostly small hydrides, halides and alkyls, and none of Ga, In, Sn or Zn), ωB97M-V is off by a mean of 0.16 eV (1.6%), which passes the limit of 3% that was set beforehand, as do its trends. It had no case like this one, so this counts as unchecked.", "On 16 measured thresholds of dissociative ionisation (of halomethanes, three hydrides and three carbonyls), ωB97M-V is off by a mean of 0.25 eV (2.1%), which passes the limit of 3% that was set beforehand, as do its trends. It had no case like this one, so this counts as unchecked.", "Vertical affinities and the other thresholds have no check of their own."], "check_of_the_search": "120 of these molecules, of up to 25 atoms, were drawn at random and calculated again from other starts, with twice the search. Of 63 main-group ones, 59 kept their ionisation energies and adiabatic affinity within 0.05 eV (about 0.5% of an ionisation energy), and in 1 a value changed by over 0.2 eV or only one search found the ion. Of 57 with a transition metal, 54 kept their ionisation energies and adiabatic affinity within 0.05 eV (about 0.5% of an ionisation energy), and in none a value changed by over 0.2 eV or only one search found the ion.", "check_in_a_second_code": "Psi4 1.11 repeated ωB97M-V's single points for 56 small molecules drawn at random, from its own first guess and with no search for the electronic state. Of 99 adiabatic ionisation energies and affinities, 88 agree within 0.02 eV (about 0.2% of an ionisation energy, or 1% of an affinity), and 9 differ by over 0.1 eV. In 8 of those Psi4's total energies are the higher, as they would be if it stopped in a higher state. The median difference is 0.3 meV. ", "doubts": ["One determinant may give only part of the spin–orbit lowering of the free Ga⁻, so thresholds that produce it may be too high."], "ionisation": {"vertical_ionisation_energy": {"eV": {"ωB97M-V": 9.14, "PBE0-D3(BJ)": 9.03, "r²SCAN-D4": 9.05, "B2GP-PLYP-D3(BJ)": 9.06, "CCSD(T)": 9.18}, "agreement": "They agree on its sign, and span 0.15 eV (2% of ωB97M-V's).", "of_which_eV": {"spin–orbit": 0.0}}, "adiabatic_ionisation_energy": {"eV": {"ωB97M-V": 8.5, "PBE0-D3(BJ)": 8.45, "r²SCAN-D4": 8.52, "B2GP-PLYP-D3(BJ)": 8.51, "CCSD(T)": 8.59}, "agreement": "They agree on its sign, and span 0.14 eV (2% of ωB97M-V's).", "of_which_eV": {"zero-point": -0.04, "spin–orbit": 0.0}}, "the_ion's_relaxation_from_the_neutral's_structure_in_ωB97M-V_eV": -0.6, "the_orbital_that_is_emptied_in_ωB97M-V": {"percent_on": {"Ga 4s": 52, "N 2p": 19, "Ga 4p": 16, "N 2s": 6}, "rms_radius_Å": 1.7, "without_that_electron_it_is_a": "doublet"}}, "attachment": {"notes": ["At the neutral's structure, Ga(NH2)⁻ isn't bound in these calculations, so no vertical affinity is given.", "No form of Ga(NH2)⁻ was found that holds its electron and lies less than 1 eV above Ga(NH2), in ωB97X-D3(BJ) and without zero-point energy."]}, "breaking": {"a_threshold_is": "The least energy that an electron has to bring, for two parts at rest in their lowest forms. An ion can appear later than that, since no barrier or rate of breaking is calculated, and attachment happens only at the molecule's resonances, which aren't calculated either. A negative threshold means that the step gives out energy. To break a bond into neutrals or an ion pair, an electron usually has to excite the molecule first, which can take several eV more than the energy given. Only the breaks that are listed were calculated, and another, such as one within a ligand or the loss of H2 or HX, may need less.", "breaks": [{"parts": [{"species": "Ga", "name": "gallium atom", "spins": {"Ga": "doublet", "Ga⁺": "singlet", "Ga⁻": "triplet"}, "in_ωB97M-V_eV": {"adiabatic ionisation energy": 5.92, "adiabatic electron affinity": 0.18}}, {"species": "NH2", "name": "amino radical", "spins": {"NH2": "doublet", "NH2⁺": "triplet", "NH2⁻": "singlet"}, "in_ωB97M-V_eV": {"adiabatic ionisation energy": 11.11, "adiabatic electron affinity": 0.67}}], "thresholds": [{"bond dissociation energy at 0 K": "Ga(NH2) → Ga + NH2", "eV": {"ωB97M-V": 3.66, "PBE0-D3(BJ)": 3.58, "r²SCAN-D4": 3.57, "B2GP-PLYP-D3(BJ)": 3.69, "CCSD(T)": 3.69}, "agreement": "They agree on its sign, and span 0.12 eV (3% of ωB97M-V's).", "of_which_eV": {"zero-point": -0.11, "spin–orbit": -0.07}}, {"dissociative ionisation": "e⁻ + Ga(NH2) → Ga⁺ + NH2 + 2 e⁻", "eV": {"ωB97M-V": 9.58, "PBE0-D3(BJ)": 9.61, "r²SCAN-D4": 9.73, "B2GP-PLYP-D3(BJ)": 9.63, "CCSD(T)": 9.67}, "agreement": "They agree on its sign, and span 0.15 eV (2% of ωB97M-V's).", "of_which_eV": {"zero-point": -0.11, "spin–orbit": 0.0}, "dissociation_energy_of_Ga(NH2)⁺_into_these_in_ωB97M-V_eV": 1.08}, {"dissociative ionisation": "e⁻ + Ga(NH2) → Ga + NH2⁺ + 2 e⁻", "eV": {"ωB97M-V": 14.77, "PBE0-D3(BJ)": 14.67, "r²SCAN-D4": 14.65, "B2GP-PLYP-D3(BJ)": 14.77, "CCSD(T)": 14.82}, "agreement": "They agree on its sign, and span 0.17 eV (1% of ωB97M-V's).", "of_which_eV": {"zero-point": -0.17, "spin–orbit": -0.07}, "dissociation_energy_of_Ga(NH2)⁺_into_these_in_ωB97M-V_eV": 6.27}, {"dissociative attachment": "e⁻ + Ga(NH2) → Ga⁻ + NH2", "eV": {"ωB97M-V": 3.49, "PBE0-D3(BJ)": 3.24, "r²SCAN-D4": 3.15, "B2GP-PLYP-D3(BJ)": 3.51, "CCSD(T)": 3.44}, "agreement": "They agree on its sign, and span 0.36 eV (10% of ωB97M-V's).", "of_which_eV": {"zero-point": -0.11, "spin–orbit": -0.02}}, {"dissociative attachment": "e⁻ + Ga(NH2) → Ga + NH2⁻", "eV": {"ωB97M-V": 2.99, "PBE0-D3(BJ)": 3.04, "r²SCAN-D4": 3.04, "B2GP-PLYP-D3(BJ)": 3.04, "CCSD(T)": 2.97}, "agreement": "They agree on its sign, and span 0.07 eV (2% of ωB97M-V's).", "of_which_eV": {"zero-point": -0.12, "spin–orbit": -0.07}}, {"ion pair": "e⁻ + Ga(NH2) → Ga⁺ + NH2⁻ + e⁻", "eV": {"ωB97M-V": 8.91, "PBE0-D3(BJ)": 9.07, "r²SCAN-D4": 9.2, "B2GP-PLYP-D3(BJ)": 8.98, "CCSD(T)": 8.95}, "agreement": "They agree on its sign, and span 0.29 eV (3% of ωB97M-V's).", "of_which_eV": {"zero-point": -0.12, "spin–orbit": 0.0}}]}], "notes": ["In ωB97M-V the lowest dissociative ionisation here is e⁻ + Ga(NH2) → Ga⁺ + NH2 + 2 e⁻, at 9.58 eV. It's the lowest in the other methods too.", "In ωB97M-V the lowest dissociative attachment here is e⁻ + Ga(NH2) → Ga + NH2⁻, at 2.99 eV. It's the lowest in the other methods too."]}, "structures": [{"species": "Ga(NH2)", "spin": "singlet", "in_ωB97X-D3(BJ)": {"parts": [{"part": "Ga", "count": 1, "Hirshfeld_charge_e": 0.22}, {"part": "NH2", "count": 1, "distances_Å": {"Ga–N": 1.868}, "Hirshfeld_charge_e": -0.23}], "zero_point_energy_eV": 0.634, "harmonic_wavenumbers_cm⁻¹": "328 490 624 1553 3564 3662", "atoms_Å": "Ga 0.000 0.000 0.000; N 1.591 -0.709 -0.675; H 2.481 -0.228 -0.694; H 1.695 -1.632 -1.074"}}, {"species": "Ga(NH2)⁺", "spin": "doublet", "⟨S²⟩_in_ωB97M-V": 0.75, "starts_relaxed": {"by the learned potential": 10, "by DFT": 4}, "in_ωB97X-D3(BJ)": {"parts": [{"part": "Ga", "count": 1, "Hirshfeld_charge_e": 0.71, "Hirshfeld_spin": 0.02}, {"part": "NH2", "count": 1, "distances_Å": {"Ga–N": 2.355}, "Hirshfeld_charge_e": 0.29, "Hirshfeld_spin": 0.98}], "zero_point_energy_eV": 0.594, "harmonic_wavenumbers_cm⁻¹": "241 427 443 1540 3422 3515", "atoms_Å": "Ga 0.000 0.000 0.000; N 1.997 -0.887 -0.876; H 2.907 -0.415 -0.914; H 2.120 -1.817 -1.290"}}], "run_times": ["ωB97X-D3(BJ) relaxations of a neutral species, with its vibrations, and its single points in four functionals and with spin–orbit coupling, and its ions at that structure, its Hartree–Fock orbitals and its dipole in small fields, in PySCF, 3 runs (1 to 4 atoms): 36 to 55 s each on 4 vCPUs (AMD EPYC, Intel Xeon).", "CCSD(T) in a quadruple-zeta basis, in PySCF, 8 runs (1 to 4 atoms): 9 to 47 s each on 4 vCPUs (AMD EPYC).", "search over the ions' shapes, conformers and spins, with the learned potential OrbMol-v2, 2 runs (3 to 4 atoms): 13 to 16 s each on 4 vCPUs (AMD EPYC).", "ωB97X-D3(BJ) relaxations of a cation, with its vibrations, and its single points in four functionals and with spin–orbit coupling, in PySCF, 3 runs (1 to 4 atoms): 10 to 99 s each on 4 vCPUs (AMD EPYC).", "ωB97X-D3(BJ) relaxations of an anion, in PySCF (4 atoms): 47 s on 4 vCPUs (AMD EPYC).", "ωB97X-D3(BJ) relaxations of an anion, with its vibrations, and its single points in four functionals and with spin–orbit coupling, in PySCF, 2 runs (1 to 3 atoms): 19 to 26 s each on 4 vCPUs (AMD EPYC)."]}